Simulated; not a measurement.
{"formula": "SrAu2Sn2", "space_group": "P4/nmm", "property": "Mössbauer parameters", "of": {"nucleus": "119Sn"}, "method": {"name": "r²SCAN", "program": "dft", "known_error": "In our tests its isomer shifts missed 27 measured ones by 0.12 mm/s on average, and its splittings were typically a quarter off, and too large for tin(II)."}, "notes": ["The parameters are for atoms at rest. Velocities are for the γ ray of 23.87 keV. The splitting has the sign of eQVzz, for the excited level's tabulated quadrupole moment Q of −132 mb (Stone, IAEA, INDC(NDS)-0833, 2021). A site's number counts its element's sites in the structure's order.", "The isomer shift is against CaSnO₃ or SnO₂, from the density at the nucleus by a straight line that is fitted to the measured shifts of 27 sites. How well it ranks similar crystals hasn't been tested.", "Spin–orbit coupling is left out, which can move the gradients at and beside Au and Sn. In our tests it moved some heavy elements' by next to nothing, and Bi's in Bi₂Se₃ by over half."], "values": {"sites": {"Sn1": {"isomer_shift_mm_per_s": 2.21, "quadrupole_splitting_mm_per_s": 0.86, "Vzz_1e21_V_per_m2": -10.4, "asymmetry": 0, "Vzz_axis": "along c"}, "Sn2": {"isomer_shift_mm_per_s": 1.84, "quadrupole_splitting_mm_per_s": -0.08, "Vzz_1e21_V_per_m2": 0.95, "asymmetry": 0, "Vzz_axis": "along c (towards a neighbouring Au)"}}, "mean_isomer_shift_mm_per_s": 2.03}, "structure": {"origin_choice": 2, "cell": {"a": 4.723, "c": 11.295}, "sites": [["Sr", "2c", 0.25, 0.25, 0.2379], ["Au", "2a", 0.75, 0.25, 0], ["Au", "2c", 0.25, 0.25, 0.6355], ["Sn", "2b", 0.75, 0.25, 0.5], ["Sn", "2c", 0.25, 0.25, 0.8729]], "relaxed_in": "r²SCAN", "starting_structure": "a calculated one from the Materials Project"}, "ground_state": {"method": "r²SCAN", "program": "dft", "energy_above_hull_meV_per_atom": 0, "magnetic_order": "none"}, "notes_on_the_results": {"notes": ["At Sn2, a coarser mesh of k-points changes the quadrupole splitting by 0.01 mm/s.", "By Löwdin's projections, Sn1's valence shell holds 1.55 s and 2.79 p electrons, of which the p orbital along the axis of Vzz holds 1.07 electrons, and the two across it 0.86 each on average; Sn2's valence shell holds 1.47 s and 3.07 p electrons, of which the p orbital along the axis of Vzz holds 0.99 electrons, and the two across it 1.04 each on average. These counts move charge from anions to cations, so they compare only between sites with like neighbours, and to about 0.03 electron. In our tests such counts followed large changes of a gradient, but not always those of about 10%. In a few test crystals an s electron was worth about +3.6 mm/s of shift, and a p electron −0.4."]}, "run_times": {"this_property": ["r²SCAN single point with electric field gradients (10 atoms, 1,440 k-points): 16 s on 16 vCPUs (AMD EPYC).", "r²SCAN single point with electric field gradients (10 atoms, 726 k-points): 29 s on 4 vCPUs (AMD EPYC).", "r²SCAN single point (10 atoms, 384 k-points): 16 s on 4 vCPUs (AMD EPYC).", "Together these used 7.3 vCPU-minutes."]}}